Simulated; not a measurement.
{"formula": "KCu3S2", "space_group": "C2/m", "property": "refractive index and optical absorption", "method": {"name": "r²SCAN by independent particles, moved to HSE06's gap, without excitons, local fields, phonons or spin–orbit coupling", "program": "dft", "known_error": "In our tests on 54 crystals with direct gaps over 1.2 eV, it missed the refractive index measured below the gap by 3% on average, while Abbe numbers were about a quarter too high, and absorption near the edge was often only half the measured."}, "notes": ["The onsets share the error of HSE06's gap. In our tests on 80 compounds of Cu or Ag, HSE06 missed the measured gap by 0.35 eV on average, and was usually too narrow.", "The remaining notes are on the crystal's structure and ground state.", "A real form can lie above another if it is made at high pressure or temperature. DFT can also misrank two forms, as r²SCAN puts rutile above anatase, and hcp Co above bcc.", "r²SCAN puts Cu's and Ag's filled d levels too high, so such a compound's gap is typically 0.6 to 1.1 eV too narrow, and can close."], "caution": "Some of these results are doubtful; see the notes after them.", "values": {"refractive_index_at_long_wavelengths": 2.62, "electronic_permittivity": 6.87, "refractive_index_at_589_nm": 2.99, "refractive_index_at_589_nm_by_polarisation": {"perpendicular to the ab plane": 2.8, "along a": 3.0, "along b": 3.17}, "birefringence_at_long_wavelengths": 0.193, "birefringence_at_589_nm": 0.365, "abbe_number": null, "onset_of_direct_absorption_at_1_per_μm_eV": 1.7, "onset_above_band_gap_eV": 0.17, "onset_of_direct_absorption_at_10_per_μm_eV": 2.86, "direct_absorption_at_589_nm_per_μm": 3.2, "efficiency_of_an_ideal_solar_cell_0.5_μm_thick_by_direct_absorption_percent": 24.8}, "structure": {"cell": {"a": 14.52, "b": 3.869, "c": 8.246, "beta": 113.04}, "sites": [["K", "4i", 0.1338, 0, 0.0434], ["Cu", "4i", 0.0649, 0, 0.4115], ["Cu", "4i", 0.31, 0, 0.5799], ["Cu", "4i", 0.4061, 0, 0.3614], ["S", "4i", 0.1935, 0, 0.691], ["S", "4i", 0.4774, 0, 0.7589]], "relaxed_in": "r²SCAN", "starting_structure": "a measured one from the Crystallography Open Database"}, "ground_state": {"method": "r²SCAN", "program": "dft", "energy_above_hull_meV_per_atom": 23, "magnetic_order": "none"}, "notes_on_the_results": {"notes": ["Every transition is moved up by 0.78 eV, which makes the least direct gap 1.62 eV, as in HSE06. The band gap in HSE06 is 1.53 eV, and without phonons nothing is absorbed between the two.", "The transition across r²SCAN's least direct gap, at Γ, is weak: its Kane energy 2|p|²/m is 0.58 eV, as a mean over polarisations. The first transition at that point whose mean Kane energy is 1 eV or more lies 0.68 eV higher.", "Some polarisation reaches 1 per μm at 1.64 eV, and at 2.15 eV all of them do, a spread of 0.51 eV. The first polarisation lies along b and the last nearly perpendicular to the ab plane, 90° apart.", "Up to 9 eV, the mean ε₂, smoothed, has peaks of 6.3 at 3.5 eV, 6.0 at 4.6 eV and 7.6 at 7.7 eV.", "Light of 589 nm lies above the direct gap, so the index there is the real part of a complex one, which we haven't tested and which can change fast with the wavelength. The mean index rises by 0.0670 from 656 to 486 nm, for an Abbe number of 29.8, which doesn't count, since the crystal absorbs at or near those wavelengths.", "Sunlight (AM1.5G) offers 27.9 mA/cm² above the band gap of 1.53 eV, of which a film 500 nm thick on a mirror, with no reflection at its front, absorbs 22.0 by direct transitions. With only the radiative loss of a perfect absorber with that gap, a film's efficiency would be 24.8%.", "The remaining notes are on the crystal's structure and ground state.", "The crystal lies 23 meV per atom above another structure of this formula, one built by analogy with a form of CsCu₃S₂, in space group P-3m1."]}, "run_times": {"this_property": ["HSE06 single point with band energies (12 atoms, 80 k-points, bands at 3 k-points): 62 s on 16 vCPUs (Intel Xeon).", "r²SCAN single point with independent-particle optics, 2 runs (12 atoms, 160 k-points): 31 s (1 k-point for the optics, 17 empty bands) and 13 min (43 empty bands) on 4 vCPUs (AMD EPYC).", "Together these used 71 vCPU-minutes."]}}